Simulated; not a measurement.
{"step": "RhCl(PF3)2* + Zn* → Rh(PF3)2* + ZnCl*", "covered_by": "Zn*, 25 in the cell, or 15.9 a nm²", "face": "Rh(111)", "about": "Part of a network of reactions for the thermal atomic layer deposition of Rh on itself. The slab was cut from the crystal at rev-vdW-DF2's lattice (a = 3.811 Å), and is 6.6 Å thick, with its lowest 50% of atoms held. In rev-vdW-DF2's tests of this slab with Cl, CO and an adatom, a finer k-mesh than the energies' moved an energy of adsorption by up to 0.01 eV (0.6%), a wider cell (where the site was the same) by 0.04 eV (2.1%), and more held layers by 0.06 eV (3.0%), where the percentages are of those energies' mean size. The clean slab has no moment in rev-vdW-DF2, but r²SCAN+rVV10 has a magnetic state that is 3 meV an atom lower, which isn't used.", "method": "Plane-wave PAW DFT in our DFT code. rev-vdW-DF2 made the structures and vibrations, from starts that learned potentials proposed, and r²SCAN+rVV10, optB88-vdW and RPBE are single points on those structures. optB88-vdW is close kin to rev-vdW-DF2, so their agreement shows little. RPBE has no dispersion, so it binds large fragments too weakly, to the slab and to each other. A star marks what is adsorbed. Energies are electronic, with no zero-point energy unless they say so. PET-MAD ran with D3 dispersion. The slab is Rh100, with its lowest 50 atoms held, in a cell of 1.57 nm² by 27.5 Å, with a dipole correction. Its k-mesh is 2×2 shifted for structures and 3×3 for energies, which are extrapolated from a Gaussian smearing of 0.2 eV. Each energy had a search for lower electronic states. rev-vdW-DF2's also tested for a magnet, and the other methods have spin only where it found one. In a bond or a structure the slab's atoms are marked (s) and the layer's (l), and z is from the slab's highest atom under the layer alone. Atoms count as bonded within 1.22 times the sum of their covalent radii plus 0.1 Å, and hollows of different stacking aren't told apart. Wavenumbers are with the slab held still, so by the reduced mass the stretch of a bond to one of its atoms is too low, by up to about half where that atom is much the lighter. The layer is held still too, so the stretch of a heavy atom's bond to one of its light atoms can be several times too low. The layer serves as the surface. Its atoms stay near their places in the lowest arrangement found in which all touch the slab, and none of the slab's moves by over about 1.8 Å. Each energy is taken against that layer alone. Whatever the equation names is added to the whole layer. Whether such a layer would form, or last at a process's temperature, isn't tested here. Each reactant and product is at its lowest found, in a cell of its own with the whole layer.", "the_layer_alone_in_rev-vdW-DF2": {"copies_by_their_bonds": {"Zn to 3 Rh": 25}, "contacts_of_bonding_length_between_copies": {"Zn–Zn": 75}}, "search": "The learned potential PET-MAD began 36 scans and 80 guesses with the bonds half made, and refined the lowest. DFT tried 2 of its lowest paths, and a lower one may exist. Moves between sites are taken to be faster than the step.", "known_errors": ["Against 15 barriers of small molecules on Ru, Rh, Ir and NiAl, derived from measurements (three are those of functionals that match molecular beams, one of them RPBE), the mean absolute error was 0.41 eV (46% of the mean size) in rev-vdW-DF2, 0.50 (55%) in r²SCAN+rVV10, 0.35 (39%) in optB88-vdW and 0.16 (18%) in RPBE. On average rev-vdW-DF2 put the 7 from the gas 0.56 eV (77%) too low, the 5 splittings on the surface 0.29 eV (31%) too low and the 3 recombinations 0.28 eV (22%) too high. In rev-vdW-DF2, 29 differences between them of over 0.2 eV (0.87 on average) were 58% off, and 86% had the right sign. So rev-vdW-DF2 missed our pass mark (0.2 eV and 25%, with differences under 50% off and 85% right in sign). RPBE met it. Trends between faces are barely tested. No measured case had a halogen, a precursor or a large ligand, or was on Mo or a silicide.", "In all 26 whole reactions that were checked against tabulated enthalpies (of metal halides, carbonyls and RuO₄), all four methods put the way from the gaseous precursor to the film too far uphill, by a mean 1.6 to 1.9 eV a molecule (47% to 57% of the mean size). Their spread doesn't show this error, and how it's shared among the steps is unknown.", "That check is of clean faces. Among spectators only two values were checked, water's binding among O on Ru and CO's barrier to burning among O on Rh (with 0.44 of a layer, against the measured 0.5), and the mean absolute error was 0.18 eV (20% of the mean size) in rev-vdW-DF2, 0.33 (37%) in r²SCAN+rVV10, 0.18 (21%) in optB88-vdW and 0.27 (30%) in RPBE. These are too few for a pass.", "A lower arrangement may exist. A fragment that is no step's reactant has seldom had such a start.", "Of 161 random states and tops on covered faces, a search twice as long from another seed found one lower by over 0.1 eV for 29 (18%), by 1.12 eV at most, and only a higher one for 25. It found one for 1 of the 2 that had none.", "In 14 random cases with no spin in the narrower cells, VASP's r²SCAN+rVV10 gave the saddles' heights over their two ends within 0.008 eV of this program's on average (1.0% of their mean size), and 0.04 eV at worst."], "outcome": "On the lowest proposed path DFT found no saddle, and its start relaxed straight to the products. The top is no stationary point: DFT relaxed it with its reacting coordinates held where PET-MAD's path was highest, and with springs on any other bond within the adsorbate that was about to part.", "top_above_the_reactants_eV": {"covered": {"rev-vdW-DF2": -0.15, "r²SCAN+rVV10": -0.16, "optB88-vdW": -0.15, "RPBE": -0.13, "range": "0.03 eV, 20% of their mean size (0.01 eV without RPBE)"}, "clean": {"rev-vdW-DF2": 0.07, "r²SCAN+rVV10": 0.19, "optB88-vdW": 0.03, "RPBE": -0.06}}, "rates": {"about": "By transition-state theory, at kT/h over the highest in free energy of the top and the two sides, with no tunnelling, diffusion or count of equivalent paths. Where two fragments meet, a constant is per site, and is to be multiplied by both coverages. The adsorbate's atoms vibrate harmonically on a rigid slab, with imaginary modes and those under 50 cm⁻¹ raised to that, which understates the entropy of what is loosely bound. They leave out the layer's own vibrations and the entropy of its arrangements. The products apart have no energy here, so no rise to them is counted.", "°C": [200, 300, 400], "forward": "In every method its free energy only falls, so it's at the theory's ceiling of kT/h, about 1e13 per s."}, "in_rev-vdW-DF2": {"apart": {"RhCl(PF3)2*": "Rh to 3 Zn; Cl to 1 Zn", "Zn*": "Zn to 3 Zn"}, "along_the_path": {"top": {"eV_against_the_top_on_the_structures_mesh": 0.0, "parting_Rh1–Cl2_Å": 2.66, "forming_Cl2–Zn11_Å": 2.83, "bonded": "Rh to 3 Zn; Cl to 1 Zn; Zn to 2 Zn"}, "after": {"eV_against_the_top_on_the_structures_mesh": -0.83, "parting_Rh1–Cl2_Å": 4.54, "forming_Cl2–Zn11_Å": 2.15, "bonded": "Rh to 4 Zn; Zn to 1 Zn"}}, "at_the_top": {"bonds_to_the_slab_Å": {"Rh1–Zn(l)": [2.53, 2.54, 2.59], "Cl2–Zn(l)": [2.39], "Zn11–Zn(l)": [2.59, 2.59]}, "own_bonds_Å": {"Rh1–Cl2": 2.66, "Rh1–P4": 2.19, "F3–P4": 1.6, "P4–F5": 1.59, "P4–F6": 1.58, "Rh1–P8": 2.19, "F7–P8": 1.6, "P8–F9": 1.59, "P8–F10": 1.58}, "bader_charge_e": -0.81, "bader_charges_e": {"Rh1": -0.29, "Cl2": -0.58, "F3": -0.82, "P4": 2.35, "F5": -0.81, "F6": -0.79, "F7": -0.82, "P8": 2.35, "F9": -0.81, "F10": -0.79, "Zn11": 0.2}, "work_function_eV": {"the_layer_alone": 4.65, "with_it": 5.11}, "wavenumbers_cm-1": "17i 22 25 27 32 42 58 59 63 70 75 99 117 134 168 174 179 196 211 260 266 335 343 346 355 475 488 757 768 773 784 789 832", "structure_Å": "Rh1 0.00 0.00 4.14; Cl2 0.00 -2.63 4.57; F3 -2.51 1.93 5.16; P4 -1.72 0.56 5.37; F5 -3.01 -0.38 5.46; F6 -1.51 0.72 6.94; F7 2.48 1.95 5.18; P8 1.72 0.56 5.37; F9 3.03 -0.35 5.44; F10 1.52 0.70 6.94; Zn11 0.00 -5.44 4.25; Zn(l) -1.46 -0.51 2.13; Zn(l) 0.00 1.79 2.27; Zn(l) 1.46 -0.51 2.13; Zn(l) 0.00 -2.82 2.18; Zn(l) -1.44 -5.23 2.11; Zn(l) 1.44 -5.23 2.11"}}, "notes": ["The equation's Zn* is a further atom on the whole layer, which is often bound more weakly than the layer's own, and its coverage isn't the layer's. Handing the same piece to the layer's own atoms is another step, the plain splitting.", "Some of the clean face's values are from a cell of another width.", "Where a top lies below the reactants or the products, the barrier is only the rise to the higher of those."], "doubts": ["Some of these results are doubtful; see the notes after them."], "notes_on_the_results": {"doubts": ["On PET-MAD 26 of 112 starts of RhCl(PF3)2* broke up, so it may split as it lands. Its state is only the lowest that stayed whole.", "On PET-MAD 12 of 64 starts of RhCl(PF3)2* on the clean face broke up, so it may split as it lands. Its state is only the lowest that stayed whole.", "On the clean face, past the top the new bond has formed, but the products are still joined. DFT didn't follow the rest of the way, so the barrier may be too low."]}, "run_times": ["a search for a fragment's layers with the learned potential PET-MAD (133 atoms): 1,267 s on 16 vCPUs (AMD EPYC).", "anneals by molecular dynamics, and relaxations with a learned potential, and not DFT (125 atoms): 46 s on one shared H100.", "relaxations with a learned potential, and not DFT (125 atoms): 1 s on one shared H100.", "rev-vdW-DF2 relaxation of a slab in our DFT code, 2 runs (125 atoms): 81 to 326 s each on 16 vCPUs (AMD EPYC, Intel Xeon).", "rev-vdW-DF2 single point on a slab in our DFT code, with a search for lower electronic states, 2 runs (125 atoms): 76 to 1,371 s each on 16 vCPUs (AMD EPYC, Intel Xeon).", "a search for a fragment's poses with the learned potential PET-MAD (135 atoms): 1,673 s on 16 vCPUs (AMD EPYC).", "a search for a step's saddles with the learned potential PET-MAD (136 atoms): 5,011 s on 16 vCPUs (AMD EPYC).", "rev-vdW-DF2 search for a saddle and its ends in our DFT code, with the learned potential PET-MAD choosing the steps (136 atoms): 4,635 s on 16 vCPUs (Intel Xeon).", "a run of our DFT code that needed more memory, 2 runs (125 to 136 atoms): 357 to 767 s each on 16 vCPUs (AMD EPYC, Intel Xeon).", "rev-vdW-DF2 single point on a slab in our DFT code, with a search for lower electronic states, 2 runs (125 to 136 atoms): 515 to 651 s each on 32 vCPUs (AMD EPYC).", "r²SCAN+rVV10 single point on a slab in our DFT code, with a search for lower electronic states, 2 runs (125 to 136 atoms): 414 to 787 s each on 16 vCPUs (AMD EPYC, Intel Xeon).", "optB88-vdW single point on a slab in our DFT code, with a search for lower electronic states, 2 runs (125 to 136 atoms): 171 to 193 s each on 16 vCPUs (Intel Xeon).", "RPBE single point on a slab in our DFT code, with a search for lower electronic states, 2 runs (125 to 136 atoms): 95 to 142 s each on 16 vCPUs (AMD EPYC).", "rev-vdW-DF2 force constants of an adsorbate by finite differences in our DFT code, 2 runs (136 atoms): 1,454 to 1,823 s each on 16 vCPUs (AMD EPYC)."]}